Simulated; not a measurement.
{"conductor": "RuAl (CsCl type)", "space_group": "Pm-3m (221)", "shape": "a free-standing (100) film with both faces ending in Al", "atoms_in_the_bare_cut's_repeat": "Al4Ru3", "cover_on_the_upper_face": "Cl", "nominal_thickness_nm_at_r²SCAN's_lattice": 1.04, "series": ["The (100) films of RuAl (CsCl type) with both faces ending in Al, with Cl on the upper face", "Covers on the 1.04 nm (100) film of RuAl (CsCl type) with both faces ending in Al"], "about": "The ballistic conductance counts the channels that are open along the current, with the atoms at rest. It's the most that this perfect periodic structure could pass, with ideal contacts, and isn't a resistivity: a real line conducts far less once it's longer than a mean free path, and roughness can scatter its surface's states most.", "method": "Plane-wave PAW DFT in VASP, in r²SCAN, PBEsol and RPBE, at 450 eV, with the datasets Al, Cl and Ru_pv, about 13 Å of vacuum and no dipole correction. The structure is r²SCAN's, and in PBEsol and RPBE it's scaled evenly to that method's own bulk volume, without being relaxed again. The self-consistent run, which gives the work function, has a Gaussian smearing of 0.06 eV, and k-points that span 60 Å or more. In its fixed potential we took the bands and their slopes at 1188 k-points in r²SCAN, on a mesh that is 3 times as fine near the Fermi level. Our own script then continued each level linearly across its cell of that mesh, found the chemical potential at 300 K, and averaged the number of open channels over the electrons' energies. The bulk's values are calculated likewise, along the same direction. The nominal thickness is that of a layer that holds the conductor's atoms at the bulk's mean volume for an atom. The adsorption energy is over the bare film and half of a molecule of Cl2, at 0 K and with no zero-point energy, so a negative one binds. 1 fΩ m² is 10⁻¹⁵ Ω m², and one quantum is 77.5 µS.", "structure_found_by": "It's a flat cut through the crystal. It keeps r²SCAN's bulk lattice along its plane, in the shortest repeat. PBEsol relaxed all its atoms, both as cut and from a shaken start with no symmetry. The shaken one ended no lower, to within 4 meV, so r²SCAN then relaxed the other. Longer repeats and other packings weren't searched, so it needn't be the lowest form, and a real film might reconstruct or break up. One Cl atom in each 2 of those repeats was then set on the upper face at 6 places in turn, and the whole film was shaken and relaxed in PBEsol. Those ended up to 0.01 eV apart, and r²SCAN relaxed the lowest, in any symmetry that it nearly had and that cost it no energy. Other coverages, other orders and starts beneath the face weren't tried. The cover has one atom in every 2 repeats of the bare film, or 5.6 per nm². It's perfectly ordered, so it changes the bands but scatters nothing. Its atoms lie 4.2 Å apart, in rows that are 4.2 Å apart and run at 45° to [010] and 0° to [011]. r²SCAN's relaxation has 0.1 eV of smearing, and k-points that span 40 Å or more. With those it also tried a start with parallel moments and one with mixed signs. No moment of 0.1 μB stayed that lowers the cell by 3 meV, so the final runs start with no spin.", "tests": "Our sums gave free electrons' exact conductance within 1% in one, two and three dimensions, but they can miscount at a node or a small gap, usually upwards, unless the mesh there is very fine. Several metals' bulk conductances are within about 1% of those that a second code, our DFT code, gave by another method, and CoSi's and CuAl2's within 3%. A finer mesh moved most tested bulks' by at most about 1%. In seven films, of Cu, Ru, Mo, NiAl, MoP, CoSi and NbAs, a cutoff of 600 eV, 5 Å more vacuum, denser k-points or a finer mesh for the bands moved r²SCAN's conductance by at most 1.1%, its excess energy by 0.4% and its work function by 0.03 eV (0.7%). ", "lab_check": "The conductance hasn't been checked against measurements. The work functions missed our check, on 24 clean faces of ten elements, in films of 1.5 nm or more, against Derry, Kern and Worth's recommended values (as arXiv:1902.07811 quotes them). On average r²SCAN's were 0.28 eV (5.9%) off, PBEsol's 0.20 eV (4.2%) and RPBE's 0.41 eV (8.7%), mostly too low, where our mark was 5%. Their changes between faces were 38 to 43% off, against a mark of 35%, though about 89% had the right sign.", "results": {"r²SCAN": {"ballistic_conductance_along": {"[010]": {"in_quanta_of_2e2_over_h_per_nm_of_width": 10.0, "per_area_of_the_cross_section_per_fOhm_m2": 0.745, "the_bulk's_per_fOhm_m2": 1.27, "over_the_bulk's": 0.588, "over_the_bare_film's": 0.985, "quanta_with_the_chemical_potential_shifted_by_eV": {"-0.2": 11.6, "-0.1": 11.7, "+0.1": 8.35, "+0.2": 7.65}, "conductivity_over_the_bulk's_if_all_states_had_one_lifetime": 0.472}, "[011]": {"in_quanta_of_2e2_over_h_per_nm_of_width": 10.3, "per_area_of_the_cross_section_per_fOhm_m2": 0.765, "the_bulk's_per_fOhm_m2": 1.36, "over_the_bulk's": 0.562, "over_the_bare_film's": 1.02, "quanta_with_the_chemical_potential_shifted_by_eV": {"-0.2": 12.1, "-0.1": 11.7, "+0.1": 8.76, "+0.2": 8.1}, "conductivity_over_the_bulk's_if_all_states_had_one_lifetime": 0.493}}, "density_of_states_at_the_chemical_potential_per_eV_and_atom_of_the_conductor": 0.589, "the_bulk's_density_of_states": 0.773, "mean_of_the_two_faces'_work_functions_eV": 4.1, "adsorption_energy_eV_per_atom": -2.53}, "PBEsol": {"lengths_scaled_by": 0.9978, "ballistic_conductance_along": {"[010]": {"in_quanta_of_2e2_over_h_per_nm_of_width": 10.5, "per_area_of_the_cross_section_per_fOhm_m2": 0.78, "the_bulk's_per_fOhm_m2": 1.28, "over_the_bulk's": 0.61, "over_the_bare_film's": 0.965, "quanta_with_the_chemical_potential_shifted_by_eV": {"-0.2": 12.2, "-0.1": 12.1, "+0.1": 8.44, "+0.2": 7.52}, "conductivity_over_the_bulk's_if_all_states_had_one_lifetime": 0.458}, "[011]": {"in_quanta_of_2e2_over_h_per_nm_of_width": 10.6, "per_area_of_the_cross_section_per_fOhm_m2": 0.791, "the_bulk's_per_fOhm_m2": 1.37, "over_the_bulk's": 0.577, "over_the_bare_film's": 0.99, "quanta_with_the_chemical_potential_shifted_by_eV": {"-0.2": 12.6, "-0.1": 12.2, "+0.1": 8.8, "+0.2": 7.88}, "conductivity_over_the_bulk's_if_all_states_had_one_lifetime": 0.477}}, "density_of_states_at_the_chemical_potential_per_eV_and_atom_of_the_conductor": 0.662, "the_bulk's_density_of_states": 0.794, "mean_of_the_two_faces'_work_functions_eV": 4.09, "adsorption_energy_eV_per_atom": -2.45}, "RPBE": {"lengths_scaled_by": 1.0125, "ballistic_conductance_along": {"[010]": {"in_quanta_of_2e2_over_h_per_nm_of_width": 10.2, "per_area_of_the_cross_section_per_fOhm_m2": 0.747, "the_bulk's_per_fOhm_m2": 1.24, "over_the_bulk's": 0.602, "over_the_bare_film's": 0.979, "quanta_with_the_chemical_potential_shifted_by_eV": {"-0.2": 11.8, "-0.1": 11.9, "+0.1": 8.18, "+0.2": 7.35}, "conductivity_over_the_bulk's_if_all_states_had_one_lifetime": 0.46}, "[011]": {"in_quanta_of_2e2_over_h_per_nm_of_width": 10.3, "per_area_of_the_cross_section_per_fOhm_m2": 0.756, "the_bulk's_per_fOhm_m2": 1.33, "over_the_bulk's": 0.57, "over_the_bare_film's": 1.01, "quanta_with_the_chemical_potential_shifted_by_eV": {"-0.2": 12.3, "-0.1": 11.9, "+0.1": 8.53, "+0.2": 7.72}, "conductivity_over_the_bulk's_if_all_states_had_one_lifetime": 0.48}}, "density_of_states_at_the_chemical_potential_per_eV_and_atom_of_the_conductor": 0.681, "the_bulk's_density_of_states": 0.855, "mean_of_the_two_faces'_work_functions_eV": 4.03, "adsorption_energy_eV_per_atom": -2.22}}, "agreement_on_the_conductance_per_area": {"[010]": {"range_across_methods_as_percent_of_their_mean": 5, "it_is": "below the bulk's in every method"}, "[011]": {"range_across_methods_as_percent_of_their_mean": 4, "it_is": "below the bulk's in every method"}}, "inside_the_film": {"about": "In r²SCAN. The shares of the conductance along [010] weigh each state by its projections on the atoms' spheres, which favour d orbitals.", "layers": 7, "spacings_of_the_top_layers_in_the_bulk_and_here_A": [[1.492, 1.356], [1.492, 1.533], [1.492, 1.486]], "the_cover": {"atoms_per_nm2": 5.6, "height_over_the_conductor's_highest_atom_A": 2.0, "bonds_within_1.25_times_its_shortest_A": {"Al": [2.43, 2.43]}, "percent_of_the_conductance": 0.8}, "percent_of_the_conductance_by_layer_from_the_top": [["Al2", 1.2], ["Ru2", 35.0], ["Al2", 1.1], ["Ru2", 42.0], ["Al2", 0.9], ["Ru2", 17.8], ["Al2", 1.1]]}, "structure_in_r²SCAN": {"repeat_A": [[2.983, 2.983, 0.0], [-2.983, 2.983, 0.0]], "currents'_directions": {"[010]": [1.0, 0.0, 0.0], "[011]": [0.707, 0.707, 0.0]}, "atoms_A": [["Al", 1.517, 1.431, 7.622], ["Ru", 3.008, 2.921, 8.854], ["Al", 1.506, 1.431, 10.414], ["Ru", 3.008, 2.91, 11.883], ["Al", 1.469, 1.431, 13.369], ["Ru", 3.008, 2.853, 14.901], ["Al", 1.407, 1.431, 16.257], ["Al", 1.517, 4.414, 7.622], ["Ru", 3.008, 5.908, 8.854], ["Al", 1.528, 4.414, 10.414], ["Ru", 3.008, 5.918, 11.883], ["Al", 1.565, 4.414, 13.369], ["Ru", 3.008, 5.976, 14.901], ["Al", 1.627, 4.414, 16.257], ["Cl", 0.025, 1.431, 18.259]]}, "run_times": ["r²SCAN relaxation of a bulk crystal, in VASP, 3 runs (1 to 2 atoms): 12 to 28 s each on 16 vCPUs (AMD EPYC).", "r²SCAN bands of a bulk crystal, in VASP (2 atoms): 431 s on 16 vCPUs (Intel Xeon).", "PBEsol relaxation of a bulk crystal, in VASP, 4 runs (1 to 2 atoms): 6 to 12 s each on 16 vCPUs (AMD EPYC, Intel Xeon).", "PBEsol bands of a bulk crystal, in VASP (2 atoms): 132 s on 16 vCPUs (Intel Xeon).", "RPBE relaxation of a bulk crystal, in VASP, 4 runs (1 to 2 atoms): 6 to 16 s each on 16 vCPUs (AMD EPYC).", "RPBE bands of a bulk crystal, in VASP (2 atoms): 176 s on 16 vCPUs (Intel Xeon).", "PBEsol relaxation of a film, in VASP, 9 runs (7 to 15 atoms): 83 to 1,826 s each on 16 vCPUs (AMD EPYC, Intel Xeon).", "r²SCAN relaxation of a film, in VASP, 2 runs (7 to 15 atoms): 167 to 717 s each on 16 vCPUs (AMD EPYC, Intel Xeon).", "r²SCAN single point of a film, in VASP, 5 runs (7 to 15 atoms): 101 to 949 s each on 16 vCPUs (AMD EPYC, Intel Xeon).", "r²SCAN bands of a film, in VASP, 2 runs (7 to 15 atoms): 3,374 to 8,877 s each on 16 vCPUs (AMD EPYC).", "r²SCAN single point of a bulk crystal, in VASP, 2 runs (1 to 2 atoms): 20 to 62 s each on 16 vCPUs (AMD EPYC, Intel Xeon).", "PBEsol bands of a film, in VASP, 2 runs (7 to 15 atoms): 835 to 4,433 s each on 16 vCPUs (AMD EPYC, Intel Xeon).", "PBEsol single point of a bulk crystal, in VASP, 2 runs (1 to 2 atoms): 5 to 20 s each on 16 vCPUs (AMD EPYC).", "RPBE bands of a film, in VASP, 2 runs (7 to 15 atoms): 711 to 3,581 s each on 16 vCPUs (Intel Xeon).", "RPBE single point of a bulk crystal, in VASP, 2 runs (1 to 2 atoms): 37 to 64 s each on 16 vCPUs (AMD EPYC).", "PBEsol relaxation of a film, in VASP, which ended unfinished, 2 runs (15 atoms): 2,585 to 2,820 s each on 16 vCPUs (AMD EPYC).", "r²SCAN relaxation of a molecule, in VASP, 2 runs (2 atoms): 20 to 36 s each on 16 vCPUs (Intel Xeon).", "r²SCAN single point of a molecule, in VASP (2 atoms): 18 s on 16 vCPUs (AMD EPYC).", "PBEsol single point of a film, in VASP (7 atoms): 98 s on 16 vCPUs (Intel Xeon).", "PBEsol relaxation of a molecule, in VASP, 2 runs (2 atoms): 10 to 11 s each on 16 vCPUs (Intel Xeon).", "PBEsol single point of a molecule, in VASP (2 atoms): 6 s on 16 vCPUs (Intel Xeon).", "RPBE single point of a film, in VASP (7 atoms): 89 s on 16 vCPUs (AMD EPYC).", "RPBE relaxation of a molecule, in VASP, 2 runs (2 atoms): 8 to 14 s each on 16 vCPUs (AMD EPYC).", "RPBE single point of a molecule, in VASP (2 atoms): 9 s on 16 vCPUs (AMD EPYC)."]}